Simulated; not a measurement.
{"formula": "Ca4BiAsN", "space_group": "Cmcm", "property": "relaxed structure and formation energy", "method": {"name": "r²SCAN+rVV10", "program": "dft"}, "notes": ["A learned potential took the relaxation's first steps, and DFT finished it. No distortion of lower symmetry was looked for, except any that an order of spins or orbitals brings, so the crystal may be unstable against one.", "The values with spin–orbit coupling rest on a further run, with no atom moved. All the others leave it out.", "The hull is built from a list of measured and predicted phases of these elements, in the same method. Most of those were relaxed by a learned potential and then loosely by DFT, which in a few left the potential's cell as it was.", "Without spin–orbit coupling, which lowers free atoms of Tl, Pb, Bi and Po, the cohesive energy is too high.", "The states at the Fermi level are averaged over about 0.1 eV.", "A label such as Ca1 counts that element's sites, in the structure's order.", "Our list of phases has no other structure of this formula, so none was compared."], "structure": {"cell": {"a": 6.668, "b": 15.655, "c": 6.669}, "sites": [["Ca", "4c", 0, 0.0831, 0.25], ["Ca", "4c", 0, 0.4051, 0.25], ["Ca", "8d", 0.25, 0.25, 0], ["Bi", "4c", 0, 0.605, 0.25], ["As", "4c", 0, 0.8847, 0.25], ["N", "4c", 0, 0.2494, 0.25]], "relaxed_in": "r²SCAN+rVV10", "before_relaxation": {"source": "a calculated one from the Alexandria database", "space_group": "Cmcm", "cell": {"a": 6.737, "b": 15.817, "c": 6.741}, "sites": [["Ca", "4c", 0, 0.0832, 0.25], ["Ca", "4c", 0, 0.4043, 0.25], ["Ca", "8d", 0.25, 0.25, 0], ["Bi", "4c", 0, 0.6044, 0.25], ["As", "4c", 0, 0.8847, 0.25], ["N", "4c", 0, 0.2498, 0.25]]}}, "values": {"formation_energy_eV_per_atom": -1.163, "energy_above_hull_meV_per_atom": 102, "cohesive_energy_eV_per_atom": 3.92, "band_gap_eV": 0.0, "states_at_fermi_level_per_eV_per_atom": 0.43, "unenhanced_sommerfeld_coefficient_mJ_per_K2_per_mol_of_atoms": 1.01, "density_g_per_cm3": 4.37, "volume_Å3_per_atom": 24.86, "magnetic_order": "none", "formation_energy_with_spin_orbit_eV_per_atom": -1.17, "band_gap_with_spin_orbit_eV": 0.0, "states_at_fermi_level_with_spin_orbit_per_eV_per_atom": 0.43, "dimensions_of_bonding": 3, "is_polar": false, "nearest_neighbours_Å": {"Ca–N": 2.36, "Ca–As": 3.11, "Ca–Bi": 3.13}, "neighbours": {"Ca1": "1 N at 2.60 Å, 3 As (1 at 3.11 and 2 at 3.37 Å) and 2 Bi at 3.35 Å", "Ca2": "1 N at 2.44 Å, 3 Bi (1 at 3.13 and 2 at 3.34 Å) and 2 As at 3.35 Å", "Ca3": "2 N at 2.36 Å (180° apart), 2 As at 3.16 Å and 2 Bi at 3.27 Å", "Bi": "9 Ca at 3.13 to 3.35 Å", "As": "9 Ca at 3.11 to 3.37 Å", "N": "6 Ca (4 at 2.36, 1 at 2.44 and 1 at 2.60 Å) [NCa₆ octahedron, uneven bonds]"}, "shortest_distances_of_other_pairs_Å": {"Ca–Ca": 3.33}, "lowest_mixture_of_other_formulas": [{"formula": "Ca3BiN", "space_group": "Pm-3m", "share_of_atoms": 0.714, "formation_energy_eV_per_atom": -1.254, "structure_is_from": "the Materials Project"}, {"formula": "CaAs", "space_group": "P-62m", "share_of_atoms": 0.286, "formation_energy_eV_per_atom": -1.292, "structure_is_from": "the Materials Project"}], "energy_above_that_mixture_meV_per_atom": 102}, "notes_on_the_results": {"notes": ["Through its 3 As and 1 N, Ca1 shares edges with 6 Ca, and corners with 17 Ca (Ca–As/N–Ca 85 to 180°). Through its 2 As and 1 N, Ca2 shares edges with 4 Ca, and corners with 13 Ca (Ca–As/N–Ca 85 to 180°). Through its 2 As and 2 N, Ca3 shares edges with 8 Ca, and corners with 10 Ca (Ca–N/As–Ca 96 to 180°). That count leaves out Bi.", "The formation energy is relative to fcc Ca, rhombohedral Bi, grey As and N₂ molecules.", "No lower state came from starting with parallel or opposed spins."], "on_the_method": {"known_error": "On compounds with a large volume per atom in our tests, it missed measured formation enthalpies by 0.06 eV per atom and volumes by 1.7% on average. Its competing phases and elements may have used any of our builds. Put on one zero, their energies agreed within 0.13 meV per atom in nine of ten, but about one magnetic run in fifty ended in another state."}}, "run_times": {"relaxation_and_ground_state": ["The learned potential PET-MAD, first guess at the structure, which DFT may not use (14 atoms): 12 s on 4 vCPUs (AMD EPYC).", "r²SCAN+rVV10 single point, 2 runs (14 atoms): 11 s (36 k-points, spin-polarised) and 13 s (120 k-points, light settings) on 4 vCPUs (AMD EPYC).", "r²SCAN+rVV10 single point, 9 runs: from 7 s (14 atoms, 120 k-points, spin-polarised, light settings) to 47 s (14 atoms, 288 k-points) on 16 vCPUs, summing to 2.8 min.", "r²SCAN+rVV10 relaxation (14 atoms, 120 k-points, 5 steps): 15 s on 16 vCPUs (Intel Xeon).", "r²SCAN+rVV10 single point with band energies (14 atoms, 144 k-points, bands at 133 k-points): 23 s on 16 vCPUs (Intel Xeon).", "r²SCAN+rVV10 single point with density of states (14 atoms, 75 k-points, 600-point k-mesh for the density of states): 16 s on 16 vCPUs (Intel Xeon).", "r²SCAN+rVV10+SOC single point with density of states (14 atoms, 75 k-points, 600-point k-mesh for the density of states): 35 s on 16 vCPUs (AMD EPYC).", "Together these used 71 vCPU-minutes."]}}